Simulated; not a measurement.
{"material": "Pm-3m ThTe(111) on Pnma Co₂Si(001)", "family": "joints between two conductors", "design": {"substrate": "Co2Si", "film": "ThTe", "fit": 1}, "method": "One abrupt interface between two stoichiometric slabs in vacuum, at 0 K, with the film strained to the substrate. Indices are on the axes of each space group's standard setting. Each crystal was relaxed beforehand in r²SCAN+rVV10 in VASP. The learned potential PET-MAD ranked its faces and endings, and with D3 chose the arrangement, and but for magnetic metals and some other magnets set the film's thinning and inner displacements and each slab's far face, which DFT holds as they are. r²SCAN+rVV10 in our DFT code (PAW, 480 eV, dipole correction) relaxed up to 6 Å on each side of the interface, and the same atoms of each slab alone, for up to three pairs of endings. The values are those of the pair with the highest work of separation less the cost of its two cuts, which is the potential's less what the bare slabs gain in DFT.", "check_against_measurements": {"summary": "The works were compared with published values for 30 pairs. The 6 pairs of solid elements, whose values rest on estimated surface energies, were 0.27 J/m² off (root mean square), but the 24 of a metal on a carbide, nitride or boride, mostly measured as liquid drops and then raised by 28% (the median by which the solid metals' calculated surface energies exceed their liquids' measured surface tensions), were 1.3 J/m² too high on average, and their differences hardly beat predicting none (1.15 against 1.26 J/m²). The work functions of 41 faces, nearly all of elements, were 0.31 eV off, and 0.11 eV too low on average. Works between other compounds, and the distance, are unchecked. About a fifth of the library was added after this comparison: most of its magnets, ordered alloys and semimetals, every crystal of over 24 atoms, and those with Pr, Nd or a noble gas.", "properties": {"work of separation": {"bar": "missed, with an error in a change of 1.18 J/m², against a bar of 0.45 and 1.44 for predicting no change", "least_change_taken_as_resolved": "1.45 J/m²"}, "contact potential": {"bar": "missed, with an error in a change of 0.41 eV, against a bar of 0.30 and 0.82 for predicting no change", "least_change_taken_as_resolved": "0.45 eV"}}}, "warnings": ["Co₂Si is taken to have no magnetic order, and so has no spin here, whether or not r²SCAN would give it a moment.", "Nothing tests how far the two crystals would react in time, or whether this interface could be grown. Other faces, endings or oxygen contents can give very different values."], "caution": "Some of these results are doubtful; see the notes after them.", "substrate": {"formula": "Co2Si", "space_group": "Pnma", "lattice_lengths_A": [4.798, 3.659, 6.982], "face": "(001)", "cells_in_the_ending": 1, "outer_planes_before_relaxing": "CoSi, Co at 1.1 Å, Co at 1.5 Å, CoSi at 2.4 Å", "on_the_relaxed_bare_face": "each element's outermost atom lies at a depth of 0.0 Å for Co and 0.2 Å for Si", "bare_work_function_eV": 4.78}, "film": {"formula": "ThTe", "space_group": "Pm-3m", "lattice_lengths_A": [3.852, 3.852, 3.852], "face": "(111)", "cells_in_the_ending": 1, "outer_planes_before_relaxing": "Th, Te at 1.1 Å, Th at 2.2 Å", "on_the_relaxed_bare_face": "each element's outermost atom lies at a depth of 0.0 Å for Te and 1.1 Å for Th", "note": "The lattice lengths are the unstrained crystal's, and the bare levels the strained film's.", "bare_work_function_eV": 3.19}, "fit": "4 cells of ThTe(111) on 6 of Co₂Si(001), with [1-21] along [100], in 105.3 Å² and 192 atoms; the film is strained by +1.7% and +0.8% in the plane and −0.7% along its normal", "values": {"work_of_separation_J_per_m2": 3.15, "shortest_distance_across_A": 2.27, "contact_potential_eV": -1.59}, "standard_errors": {}, "definitions": {"work_of_separation_J_per_m2": "The energy to part the interface into two relaxed slabs, with the film still strained.", "shortest_distance_across_A": "The shortest distance between an atom of the substrate and one of the film.", "contact_potential_eV": "The film's work function less the substrate's, on the bare faces that join."}, "search": ["the learned potential PET-MAD, with D3's dispersion, relaxed 32 placings of 2 pairs of endings, and has a work of separation of 3.16 J/m² for this one", "Co₂Si ends, before relaxing and in one cell of its face, in CoSi, Co at 1.1 Å, Co at 1.5 Å, CoSi at 2.4 Å", "ThTe ends, before relaxing and in one cell of its face, in Th, Te at 1.1 Å, Th at 2.2 Å"], "other_endings": ["in the same DFT with ThTe ending in Te, Th at 1.1 Å, Te at 2.2 Å, which ranks 1.10 J/m² behind: contact potential −0.70 eV and work of separation 2.08 J/m², with a bare work function of 4.08 eV for ThTe and Th–Co nearest across (its joined cell's furthest atom, of Th, moved 1.63 Å; less sure, for a rearranged joined cell)"], "bonding": "shortest distance across 2.27 Å (Th–Co, the film's atom first); contacts within 1.17 times their covalent radii and 0.7 Å of both atoms' shortest: Th–Co 11.4 per nm² at 2.27–3.02 Å", "structure": {"cell_A": [[0.0, 9.595, 0.0], [-10.978, 0.0, 0.0], [0.0, 0.0, 40.32]], "symbols": "Co Si Co Co Si Co Co Si Co Co Si Co Co Si Co Co Si Co Co Si Co Co Si Co Co Si Co Co Si Co Co Si Co Co Si Co Co Si Co Co Si Co Co Si Co Co Si Co Co Si Co Co Si Co Co Si Co Co Si Co Co Si Co Co Si Co Co Si Co Co Si Co Co Si Co Co Si Co Co Si Co Co Si Co Co Si Co Co Si Co Co Si Co Co Si Co Co Si Co Co Si Co Co Si Co Co Si Co Co Si Co Co Si Co Co Si Co Co Si Co Co Si Co Co Si Co Co Si Co Co Si Co Co Si Co Co Si Co Co Si Co Co Si Co Te Th Te Th Te Th Te Th Te Th Te Th Te Th Te Th Te Th Te Th Te Th Te Th Te Th Te Th Te Th Te Th Te Th Te Th Te Th Te Th Te Th Te Th Te Th Te Th", "substrate_atoms": 144, "positions_from_the_learned_potential_A": [[-6.4, 1.4, 6.85], [-6.41, 3.73, 7.0], [-4.58, 0.18, 7.77], [-4.58, 2.61, 8.12], [-6.41, 1.5, 9.03], [-6.4, 3.97, 9.3], [-4.58, 0.81, 10.14], [-4.57, 3.32, 10.42], [-6.4, 2.22, 11.24], [-6.4, 4.62, 11.67], [-4.57, 0.95, 12.43], [-4.57, 3.22, 12.72], [-6.4, 1.57, 13.63], [-6.4, 3.84, 13.91], [-4.58, 0.18, 14.69], [-4.57, 2.58, 15.12], [-6.39, 1.47, 15.92], [-6.4, 3.99, 16.21], [-4.58, 0.79, 17.11], [-4.57, 3.32, 17.32], [-6.37, 2.22, 18.24], [-6.34, 4.66, 18.65], [-4.51, 0.95, 19.39], [-4.32, 3.28, 19.59], [-6.4, 6.2, 6.85], [-6.41, 8.53, 7.0], [-4.58, 4.98, 7.77], [-4.58, 7.41, 8.12], [-6.41, 6.3, 9.03], [-6.4, 8.77, 9.3], [-4.58, 5.61, 10.14], [-4.57, 8.12, 10.42], [-6.4, 7.02, 11.24], [-6.4, 9.42, 11.67], [-4.57, 5.75, 12.43], [-4.57, 8.02, 12.72], [-6.4, 6.37, 13.63], [-6.4, 8.64, 13.91], [-4.58, 4.98, 14.68], [-4.58, 7.37, 15.11], [-6.42, 6.26, 15.92], [-6.41, 8.79, 16.21], [-4.59, 5.65, 17.07], [-4.58, 8.08, 17.31], [-6.44, 7.02, 18.24], [-6.46, 9.46, 18.65], [-4.55, 5.87, 19.34], [-4.56, 8.18, 19.57], [-2.75, 1.4, 6.85], [-2.75, 3.73, 7.0], [-0.92, 0.18, 7.77], [-0.92, 2.61, 8.12], [-2.75, 1.5, 9.03], [-2.75, 3.97, 9.3], [-0.92, 0.81, 10.14], [-0.91, 3.32, 10.42], [-2.74, 2.22, 11.24], [-2.74, 4.62, 11.67], [-0.91, 0.95, 12.43], [-0.91, 3.22, 12.72], [-2.74, 1.57, 13.63], [-2.74, 3.84, 13.91], [-0.92, 0.18, 14.68], [-0.92, 2.58, 15.11], [-2.76, 1.45, 15.92], [-2.75, 3.99, 16.21], [-0.91, 0.83, 17.05], [-0.92, 3.32, 17.32], [-2.73, 2.17, 18.18], [-2.74, 4.67, 18.58], [-0.94, 0.99, 19.33], [-1.1, 3.31, 19.61], [-2.75, 6.2, 6.85], [-2.75, 8.53, 7.0], [-0.92, 4.98, 7.77], [-0.92, 7.41, 8.12], [-2.75, 6.3, 9.03], [-2.75, 8.77, 9.3], [-0.92, 5.61, 10.14], [-0.91, 8.12, 10.42], [-2.74, 7.02, 11.24], [-2.74, 9.42, 11.67], [-0.91, 5.75, 12.43], [-0.91, 8.02, 12.72], [-2.74, 6.37, 13.63], [-2.74, 8.64, 13.91], [-0.92, 4.98, 14.68], [-0.91, 7.37, 15.11], [-2.75, 6.26, 15.91], [-2.75, 8.77, 16.19], [-0.92, 5.63, 17.05], [-0.91, 8.12, 17.31], [-2.72, 7.02, 18.22], [-2.69, 9.4, 18.58], [-0.89, 5.79, 19.33], [-0.73, 8.11, 19.6], [-10.06, 1.4, 6.85], [-10.07, 3.73, 7.0], [-8.24, 0.18, 7.77], [-8.24, 2.61, 8.12], [-10.06, 1.5, 9.03], [-10.06, 3.97, 9.3], [-8.24, 0.81, 10.14], [-8.23, 3.32, 10.42], [-10.06, 2.22, 11.24], [-10.06, 4.62, 11.67], [-8.23, 0.95, 12.43], [-8.23, 3.22, 12.72], [-10.06, 1.57, 13.63], [-10.06, 3.84, 13.91], [-8.23, 0.18, 14.68], [-8.22, 2.57, 15.11], [-10.06, 1.47, 15.91], [-10.06, 3.97, 16.19], [-8.22, 0.85, 17.07], [-8.23, 3.28, 17.3], [-10.09, 2.22, 18.22], [-10.12, 4.61, 18.58], [-8.25, 1.07, 19.34], [-8.24, 3.38, 19.57], [-10.06, 6.2, 6.85], [-10.07, 8.53, 7.0], [-8.24, 4.98, 7.77], [-8.24, 7.41, 8.12], [-10.06, 6.3, 9.03], [-10.06, 8.77, 9.3], [-8.24, 5.61, 10.14], [-8.23, 8.12, 10.42], [-10.06, 7.02, 11.24], [-10.06, 9.42, 11.67], [-8.23, 5.75, 12.43], [-8.23, 8.02, 12.72], [-10.06, 6.37, 13.63], [-10.06, 8.64, 13.91], [-8.23, 4.98, 14.69], [-8.23, 7.38, 15.12], [-10.05, 6.25, 15.92], [-10.06, 8.79, 16.2], [-8.23, 5.59, 17.11], [-8.23, 8.12, 17.32], [-10.08, 6.97, 18.18], [-10.06, 9.47, 18.58], [-8.3, 5.75, 19.39], [-8.48, 8.07, 19.59], [-10.5, 9.1, 33.47], [-2.27, 1.11, 32.35], [-10.5, 2.71, 31.25], [-10.5, 9.11, 30.23], [-2.26, 1.11, 29.13], [-10.49, 2.71, 28.03], [-10.49, 9.11, 26.92], [-2.25, 1.11, 25.83], [-10.49, 2.7, 24.72], [-10.53, 9.03, 23.65], [-2.17, 1.14, 22.61], [-10.26, 3.02, 21.16], [-5.02, 9.1, 33.47], [-7.76, 1.11, 32.35], [-5.01, 2.71, 31.25], [-5.01, 9.11, 30.23], [-7.75, 1.11, 29.13], [-5.01, 2.71, 28.03], [-5.01, 9.11, 26.92], [-7.76, 1.09, 25.88], [-5.06, 2.73, 24.7], [-4.92, 9.22, 23.74], [-7.87, 1.03, 22.7], [-6.05, 3.13, 21.09], [-2.27, 4.3, 33.47], [-5.02, 5.91, 32.35], [-2.27, 7.5, 31.25], [-2.27, 4.31, 30.23], [-5.01, 5.91, 29.13], [-2.26, 7.51, 28.03], [-2.26, 4.31, 26.92], [-5.0, 5.89, 25.88], [-2.28, 7.5, 24.72], [-2.26, 4.23, 23.64], [-4.92, 5.82, 22.7], [-2.54, 7.81, 21.16], [-7.76, 4.3, 33.47], [-10.51, 5.91, 32.35], [-7.76, 7.5, 31.25], [-7.76, 4.31, 30.23], [-10.5, 5.91, 29.13], [-7.75, 7.51, 28.03], [-7.75, 4.31, 26.92], [-10.52, 5.91, 25.83], [-7.71, 7.53, 24.7], [-7.86, 4.41, 23.75], [-10.61, 5.95, 22.61], [-6.75, 7.92, 21.1]], "relaxed_positions_A": [[-6.4, 1.4, 6.85], [-6.41, 3.73, 7.0], [-4.58, 0.18, 7.77], [-4.58, 2.61, 8.12], [-6.41, 1.5, 9.03], [-6.4, 3.97, 9.3], [-4.58, 0.81, 10.14], [-4.57, 3.32, 10.42], [-6.4, 2.22, 11.24], [-6.4, 4.62, 11.67], [-4.57, 0.95, 12.43], [-4.57, 3.22, 12.72], [-6.4, 1.57, 13.63], [-6.4, 3.84, 13.91], [-4.57, 0.2, 14.7], [-4.57, 2.6, 15.13], [-6.39, 1.47, 15.94], [-6.4, 3.99, 16.22], [-4.59, 0.8, 17.12], [-4.57, 3.32, 17.35], [-6.37, 2.2, 18.32], [-6.33, 4.63, 18.67], [-4.52, 0.92, 19.41], [-4.35, 3.22, 19.62], [-6.4, 6.2, 6.85], [-6.41, 8.53, 7.0], [-4.58, 4.98, 7.77], [-4.58, 7.41, 8.12], [-6.41, 6.3, 9.03], [-6.4, 8.77, 9.3], [-4.58, 5.61, 10.14], [-4.57, 8.12, 10.42], [-6.4, 7.02, 11.24], [-6.4, 9.42, 11.67], [-4.57, 5.75, 12.43], [-4.57, 8.02, 12.72], [-6.4, 6.37, 13.63], [-6.4, 8.64, 13.91], [-4.58, 5.0, 14.69], [-4.58, 7.4, 15.13], [-6.41, 6.27, 15.94], [-6.41, 8.79, 16.22], [-4.59, 5.66, 17.11], [-4.58, 8.09, 17.37], [-6.44, 6.99, 18.32], [-6.47, 9.43, 18.67], [-4.55, 5.85, 19.38], [-4.56, 8.16, 19.65], [-2.75, 1.4, 6.85], [-2.75, 3.73, 7.0], [-0.92, 0.18, 7.77], [-0.92, 2.61, 8.12], [-2.75, 1.5, 9.03], [-2.75, 3.97, 9.3], [-0.92, 0.81, 10.14], [-0.91, 3.32, 10.42], [-2.74, 2.22, 11.24], [-2.74, 4.62, 11.67], [-0.91, 0.95, 12.43], [-0.91, 3.22, 12.72], [-2.74, 1.57, 13.63], [-2.74, 3.84, 13.91], [-0.92, 0.2, 14.69], [-0.92, 2.6, 15.13], [-2.76, 1.46, 15.94], [-2.75, 4.0, 16.21], [-0.9, 0.82, 17.07], [-0.93, 3.31, 17.35], [-2.73, 2.14, 18.23], [-2.75, 4.63, 18.61], [-0.93, 0.96, 19.36], [-1.07, 3.27, 19.65], [-2.75, 6.2, 6.85], [-2.75, 8.53, 7.0], [-0.92, 4.98, 7.77], [-0.92, 7.41, 8.12], [-2.75, 6.3, 9.03], [-2.75, 8.77, 9.3], [-0.92, 5.61, 10.14], [-0.91, 8.12, 10.42], [-2.74, 7.02, 11.24], [-2.74, 9.42, 11.67], [-0.91, 5.75, 12.43], [-0.91, 8.02, 12.72], [-2.74, 6.37, 13.63], [-2.74, 8.64, 13.91], [-0.91, 5.0, 14.69], [-0.91, 7.39, 15.13], [-2.75, 6.27, 15.93], [-2.75, 8.77, 16.21], [-0.93, 5.62, 17.07], [-0.9, 8.11, 17.35], [-2.71, 6.99, 18.29], [-2.69, 9.39, 18.6], [-0.89, 5.75, 19.37], [-0.76, 8.07, 19.65], [-10.06, 1.4, 6.85], [-10.07, 3.73, 7.0], [-8.24, 0.18, 7.77], [-8.24, 2.61, 8.12], [-10.06, 1.5, 9.03], [-10.06, 3.97, 9.3], [-8.24, 0.81, 10.14], [-8.23, 3.32, 10.42], [-10.06, 2.22, 11.24], [-10.06, 4.62, 11.67], [-8.23, 0.95, 12.43], [-8.23, 3.22, 12.72], [-10.06, 1.57, 13.63], [-10.06, 3.84, 13.91], [-8.23, 0.2, 14.69], [-8.22, 2.6, 15.13], [-10.06, 1.47, 15.93], [-10.06, 3.97, 16.21], [-8.22, 0.86, 17.11], [-8.22, 3.29, 17.37], [-10.09, 2.2, 18.29], [-10.11, 4.59, 18.6], [-8.26, 1.05, 19.38], [-8.25, 3.36, 19.65], [-10.06, 6.2, 6.85], [-10.07, 8.53, 7.0], [-8.24, 4.98, 7.77], [-8.24, 7.41, 8.12], [-10.06, 6.3, 9.03], [-10.06, 8.77, 9.3], [-8.24, 5.61, 10.14], [-8.23, 8.12, 10.42], [-10.06, 7.02, 11.24], [-10.06, 9.42, 11.67], [-8.23, 5.75, 12.43], [-8.23, 8.02, 12.72], [-10.06, 6.37, 13.63], [-10.06, 8.64, 13.91], [-8.23, 5.0, 14.7], [-8.23, 7.4, 15.13], [-10.05, 6.25, 15.94], [-10.05, 8.8, 16.21], [-8.21, 5.6, 17.12], [-8.24, 8.12, 17.35], [-10.08, 6.94, 18.23], [-10.06, 9.43, 18.61], [-8.29, 5.71, 19.41], [-8.45, 8.02, 19.63], [-10.52, 9.06, 33.7], [-2.29, 1.07, 32.59], [-10.52, 2.67, 31.49], [-10.52, 9.07, 30.46], [-2.28, 1.07, 29.36], [-10.51, 2.67, 28.26], [-10.51, 9.07, 27.15], [-2.26, 1.08, 26.0], [-10.52, 2.67, 24.95], [-10.51, 9.05, 23.83], [-2.2, 1.14, 22.79], [-10.28, 3.11, 21.23], [-5.03, 9.06, 33.7], [-7.78, 1.07, 32.59], [-5.03, 2.67, 31.49], [-5.03, 9.07, 30.46], [-7.77, 1.07, 29.36], [-5.02, 2.67, 28.26], [-5.02, 9.07, 27.15], [-7.77, 1.05, 26.03], [-5.03, 2.68, 24.95], [-4.94, 9.11, 23.92], [-7.82, 1.05, 22.88], [-6.06, 3.24, 21.13], [-2.29, 4.26, 33.7], [-5.03, 5.87, 32.59], [-2.28, 7.47, 31.49], [-2.28, 4.27, 30.46], [-5.02, 5.87, 29.36], [-2.28, 7.47, 28.26], [-2.28, 4.27, 27.15], [-5.02, 5.85, 26.03], [-2.27, 7.47, 24.95], [-2.28, 4.26, 23.83], [-4.97, 5.85, 22.88], [-2.52, 7.91, 21.23], [-7.78, 4.26, 33.7], [-10.52, 5.87, 32.59], [-7.77, 7.47, 31.49], [-7.77, 4.27, 30.46], [-10.51, 5.87, 29.36], [-7.77, 7.47, 28.26], [-7.77, 4.27, 27.15], [-10.53, 5.88, 26.0], [-7.76, 7.48, 24.95], [-7.84, 4.32, 23.92], [-10.59, 5.94, 22.79], [-6.75, 8.03, 21.13]], "largest_force_eV_per_A": 0.073}, "notes_on_the_results": {"warnings": ["The joined cell has rearranged, moving an atom of Th in ThTe by 1.3 Å, and another search could end elsewhere.", "Alone, the slab of ThTe has rearranged, moving an atom of Te by 2.5 Å. Its bare levels are that slab's, and the work is measured against it.", "Co₂Si relaxed to a volume 6% under that of the measured structure from which it started."]}, "run_times": ["structure search with the learned potential PET-MAD and D3 (192 atoms): 326 s on 16 vCPUs (AMD EPYC).", "r²SCAN+rVV10 relaxation of a slab in our DFT code, 5 runs (48 to 192 atoms): 95 to 1,545 s each on 16 vCPUs (AMD EPYC, Intel Xeon).", "r²SCAN+rVV10 single point of a slab in our DFT code, 2 runs (192 atoms): 371 to 482 s each on 60 vCPUs (AMD EPYC).", "r²SCAN+rVV10 single point of a slab in our DFT code, 3 runs (48 to 144 atoms): 95 to 316 s each on 16 vCPUs (AMD EPYC)."]}